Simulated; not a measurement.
{"formula": "Pb3SnTe4", "space_group": "Pm-3m", "property": "vacancy", "of": {"defect": "Te vacancy", "site": ["Te", "3d", 0.5, 0, 0], "charge": 0}, "method": {"name": "r²SCAN+rVV10 supercell, relaxed in a fixed cell", "program": "dft", "known_error": "In 25 pure metals the vacancy's energy was 0.3 eV from the measured one on average and up to 1.1 eV off, and five vacancies other than O's in compounds with a gap were 0.2 to 1.1 eV too low; no alloy or metallic compound was checked, and of magnetic compounds only two oxides, whose O vacancies were 0.3 and 0.9 eV too high."}, "notes": ["It is in a supercell of 64 atoms that repeats every 12.9 Å.", "In the compound the chemical potential of Te is at most its element's, and wherever it is lower, the vacancy costs less by as much.", "Only the neutral defect was calculated, though in a crystal with a gap a charged one may cost less.", "An element's sites are numbered in the order in which the structure lists them.", "The values leave out spin–orbit coupling.", "The remaining notes are on the crystal's structure and ground state.", "Without spin–orbit coupling, the gap in r²SCAN+rVV10 of a compound of Pb, Bi or Po can be far wider than the real one, as it is in PbTe and Bi₂Te₃.", "With spin–orbit coupling a gap in r²SCAN+rVV10 is usually too narrow, so it needn't be nearer the real one than the gap without."], "values": {"formation_energy_with_its_atom_put_in_its_element_eV": 2.26, "element_as": "trigonal Te (space group P3_121)", "change_of_net_moment_muB": 0.0}, "structure": {"cell": {"a": 6.454}, "sites": [["Pb", "3c", 0, 0.5, 0.5], ["Sn", "1a", 0, 0, 0], ["Te", "1b", 0.5, 0.5, 0.5], ["Te", "3d", 0.5, 0, 0]], "relaxed_in": "r²SCAN+rVV10", "starting_structure": "an ordered model of a disordered alloy, made by putting other elements into a structure from the Materials Project or the Crystallography Open Database and relaxing it with the learned potential PET-OMat"}, "ground_state": {"method": "r²SCAN+rVV10", "program": "dft", "energy_above_hull_meV_per_atom": 5, "magnetic_order": "none"}, "notes_on_the_results": {"notes": ["Of the sites that DFT relaxed, the cheapest is Te2. With no atom moved, it would take 2.87 eV in a run without spin, and perhaps far less with spin.", "Relaxing moves the nearest atoms: 4 Pb by between 0.42 Å inwards and 0.14 Å outwards; 2 Sn by between 0.62 Å inwards and 0.10 Å outwards. The distances that shorten by 0.4 Å or more, to under 3.6 Å, are 2 Pb–Sn from 4.56 to 3.52 Å.", "The crystal's gap in r²SCAN+rVV10 is 0.20 eV, and the vacancy leaves no level deep in it, and no free electrons or holes. Its filled levels lie in the valence band or near it, so any electrons that it frees lie that low, which doesn't rule out a deep donor.", "The vacancy is set against the supercell relaxed without it, which lies 0.05 eV under the undistorted crystal. A learned potential (PET-OMat) gave DFT its first guesses. It also pushed the atoms around this vacancy to look for other minima, and the lowest that it reached in that way led DFT to the form that counts. Such a search can miss a still lower one. Also relaxed: Te1 from a pushed guess, 0.09 eV higher (its largest move is Pb's 0.55 Å); Te1 from its first guess, 0.53 eV higher (its largest move is Pb's 0.13 Å); Te2 from its first guess, 0.60 eV higher (its largest move is Pb's 0.15 Å)."]}, "run_times": {"this_property": ["The learned potential PET-OMat, relaxations of a supercell with a vacancy (63 atoms, 2 defect positions): 55 s on 16 vCPUs (AMD EPYC).", "r²SCAN+rVV10 relaxation in a fixed cell, 5 runs (4 k-points): from 27 s (63 atoms, 4 steps) to 58 s (63 atoms, 8 steps) on 16 vCPUs (AMD EPYC), summing to 3.6 min.", "r²SCAN+rVV10 single point, 12 runs: from 23 s (63 atoms, 4 k-points, spin-polarised) to 2.3 min (64 atoms, 3×3×3 k-mesh) on 16 vCPUs (AMD EPYC), summing to 12 min.", "r²SCAN+rVV10 single point, 3 runs: from 6 s (8 atoms, 32 k-points) to 61 s (63 atoms, 4 k-points) on 4 vCPUs (AMD EPYC), summing to 79 s.", "Together these used 4.5 vCPU-hours.", "Its runs, timed or not, include those on the perfect crystal, but not any shared ones behind its element's energy."]}}